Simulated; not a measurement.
{"step": "SiCl3F* → SiCl3* + F*", "face": "tetragonal MoSi₂(112)", "about": "Part of a network of reactions for the thermal atomic layer deposition of MoSi2 on itself. The slab was cut from the crystal at rev-vdW-DF2's lattice (a = 3.215, c = 7.867 Å), and is 8.3 Å thick, with its lowest 57% of atoms held and Si outermost. In rev-vdW-DF2 it had the lowest surface energy of 19 endings of 9 low-index faces that aren't polar, each in its smallest cell, at chemical potentials midway between those of the film's equilibria with its two neighbouring solids. In rev-vdW-DF2's tests of this slab with Cl, CO and an adatom, a finer k-mesh than the energies' moved an energy of adsorption by up to 0.02 eV (1.8%), a wider cell (where the site was the same) by 0.03 eV (2.3%), and more held layers by 0.09 eV (7.4%), where the percentages are of those energies' mean size. Its outer atoms shift off their symmetric places, in patterns that lie within 0.02 eV a cell of one another. The film is taken to be this form of the crystal, though it may grow in another, or be amorphous.", "method": "Plane-wave PAW DFT in our DFT code. rev-vdW-DF2 made the structures and vibrations, from starts that learned potentials proposed, and r²SCAN+rVV10, optB88-vdW and RPBE are single points on those structures. optB88-vdW is close kin to rev-vdW-DF2, so their agreement shows little, and RPBE has no dispersion, so it binds large fragments too weakly. A star marks what is adsorbed. Each fragment is alone in its cell on a clean face, where a film that grows is crowded and rough. Energies are electronic, with no zero-point energy unless they say so. The slab is Mo24Si60, with its lowest 48 atoms held, in a cell of 1.24 nm² by 27.5 Å, with a dipole correction. Its k-mesh is 2×2 shifted for structures and 3×3 for energies, which are extrapolated from a Gaussian smearing of 0.2 eV. Each energy had a search for lower electronic states. rev-vdW-DF2's also tested for a magnet, and the other methods have spin only where it found one. Wavenumbers are with the slab held still, so by the reduced mass the stretch of a bond to one of its atoms is too low, by up to about half where that atom is much the lighter. Reactants and products are each at their lowest found, and apart, from runs that aren't among those timed here. For a metal complex that any cycle doses, a whole silane, H2, O2, O3 and N2O, that is only among the forms in which it lands from the gas. Free molecules and solids were relaxed in rev-vdW-DF2 too, in cells and meshes of their own, and each method has one cutoff for them and the slab. Atoms count as bonded within 1.22 times the sum of their covalent radii plus 0.1 Å, and hollows of different stacking aren't told apart.", "search": "The learned potential PET-MAD began 18 scans and 40 guesses with the bonds half made, and refined the lowest, which it also tried at 24 other places. Another learned potential climbed from 32 copies of the lowest tops. DFT tried 2 of the lowest paths, and a lower one may exist. Moves between sites and conformers are taken to be faster than the step. One calculator jumped between all these structures, which is the likely cause of any warning on its trajectory's energy.", "known_errors": ["Against 15 barriers of small molecules on Ru, Rh, Ir and NiAl, derived from measurements (three are those of functionals that match molecular beams, one of them RPBE), the mean absolute error was 0.41 eV (46% of the mean size) in rev-vdW-DF2, 0.50 (55%) in r²SCAN+rVV10, 0.35 (39%) in optB88-vdW and 0.16 (18%) in RPBE. On average rev-vdW-DF2 put the 7 from the gas 0.56 eV (77%) too low, the 5 splittings on the surface 0.29 eV (31%) too low and the 3 recombinations 0.28 eV (22%) too high. In rev-vdW-DF2, 29 differences between them of over 0.2 eV (0.87 on average) were 58% off, and 86% had the right sign. So rev-vdW-DF2 missed our pass mark (0.2 eV and 25%, with differences under 50% off and 85% right in sign). RPBE met it. Trends between faces are barely tested. No measured case had a halogen, a precursor or a large ligand, or was on Mo or a silicide.", "A random 162 steps were searched again on PET-MAD alone, about three times as hard and from another seed. In rev-vdW-DF2 its top was over 0.1 eV lower (about 14% of a typical barrier) in 24, and that much higher in 11. Only 10 of the lower ones were converged saddles that lead to the products, and those were at most 0.5 eV lower.", "As a test of the program alone, VASP made r²SCAN+rVV10 single points on the same structures for 1099 steps of smaller fragments without spin. Its barriers differed from our DFT code's by a mean 0.004 eV (0.6% of their mean size), and by at most 0.03."], "outcome": "The top is a saddle that was converged on DFT's forces, with a negative curvature along its mode. DFT relaxations from its two sides gave the structures before and after it. Those could stop at 0.05 eV/Å, so either may be a shelf and no true minimum.", "top_above_the_reactants_eV": {"rev-vdW-DF2": 1.06, "r²SCAN+rVV10": 1.2, "optB88-vdW": 1.11, "RPBE": 1.36, "range": "0.30 eV, 25% of their mean size (0.14 eV without RPBE)"}, "top_above_the_free_molecule_eV": {"rev-vdW-DF2": 0.68, "r²SCAN+rVV10": 0.8, "optB88-vdW": 0.62, "RPBE": 1.56, "range": "0.94 eV, 103% of their mean size (0.18 eV without RPBE)", "signs": "agree"}, "reaction_energy_eV": {"rev-vdW-DF2": -1.21, "r²SCAN+rVV10": -1.29, "optB88-vdW": -1.22, "RPBE": -1.16, "range": "0.13 eV, 11% of their mean size (0.08 eV without RPBE)", "signs": "agree"}, "rates": {"about": "By transition-state theory, at kT/h over the highest in free energy of the top and the two sides, with no tunnelling, diffusion or count of equivalent paths. Where two fragments meet, a constant is per site, and is to be multiplied by both coverages. The adsorbate's atoms vibrate harmonically on a rigid slab, with imaginary modes and those under 50 cm⁻¹ raised to that, which understates the entropy of what is loosely bound.", "°C": [200, 300, 400], "forward": {"rev-vdW-DF2_zero_point_change_to_the_top_eV": -0.04, "rev-vdW-DF2_prefactor_over_the_top_at_300_°C_per_s": "1.1e+12", "log10_rate_constant_per_s": {"rev-vdW-DF2": [1.1, 3.1, 4.4], "r²SCAN+rVV10": [-0.3, 1.9, 3.4], "optB88-vdW": [0.7, 2.7, 4.1], "RPBE": [-2.0, 0.5, 2.2], "range": [3.1, 2.6, 2.2], "range_without_RPBE": [1.4, 1.2, 1.0]}}, "backward": {"rev-vdW-DF2_zero_point_change_to_the_top_eV": -0.02, "rev-vdW-DF2_prefactor_over_the_top_at_300_°C_per_s": "2.8e+12", "log10_rate_constant_per_s": {"rev-vdW-DF2": [-11.6, -7.4, -4.4], "r²SCAN+rVV10": [-13.9, -9.3, -6.0], "optB88-vdW": [-12.1, -7.8, -4.8], "RPBE": [-14.2, -9.5, -6.2], "range": [2.6, 2.1, 1.8], "range_without_RPBE": [2.3, 1.9, 1.6]}}, "from_the_gas": {"about": "Of an ideal gas that is trapped at every collision, and then either leaves or takes this step, on 15 sites a nm².", "collisions_per_site_and_s_at_10_Pa": [6500.0, 5900.0, 5500.0], "log10_chance_per_collision": {"rev-vdW-DF2": [-11.4, -10.0, -9.0], "r²SCAN+rVV10": [-12.7, -11.1, -9.9], "optB88-vdW": [-10.8, -9.5, -8.5], "RPBE": [-20.9, -17.8, -15.6], "range": [10.1, 8.3, 7.1], "range_without_RPBE": [1.9, 1.6, 1.4]}}}, "in_rev-vdW-DF2": {"apart": {"SiCl3F*": "no bond to the slab", "SiCl3*": "Si to 1 Si", "F*": "F to 1 Si"}, "along_the_path": {"before": {"eV_against_the_top_on_the_structures_mesh": -1.05, "parting_F1–Si2_Å": 1.59, "bonded": "no bond to the slab"}, "top": {"eV_against_the_top_on_the_structures_mesh": 0.0, "parting_F1–Si2_Å": 1.76, "bonded": "F to 1 Si; Si to 1 Si"}, "after": {"eV_against_the_top_on_the_structures_mesh": -1.48, "parting_F1–Si2_Å": 3.64, "bonded": "F to 1 Si; Si to 1 Si"}}, "at_the_top": {"bonds_to_the_slab_Å": {"F1–Si(s)": [1.98], "Si2–Si(s)": [2.84]}, "own_bonds_Å": {"F1–Si2": 1.76, "Si2–Cl3": 2.09, "Si2–Cl4": 2.1, "Si2–Cl5": 2.07}, "bader_charge_e": -0.47, "bader_charges_e": {"F1": -0.91, "Si2": 2.58, "Cl3": -0.71, "Cl4": -0.71, "Cl5": -0.71}, "work_function_eV": {"clean": 4.58, "with_it": 5.02}, "largest_move_of_a_slab_atom_Å": 0.22, "wavenumbers_cm-1": "138i 17 26 46 71 94 145 152 194 217 301 352 458 515 530", "structure_Å": "F1 0.00 0.00 1.84; Si2 -1.57 0.49 2.46; Cl3 -0.99 -0.22 4.33; Cl4 -3.51 -0.31 2.49; Cl5 -1.53 2.54 2.75; Si(s) 0.56 -0.14 -0.06; Si(s) -2.11 0.76 -0.32"}}, "notes": ["SiCl3F* is taken as it lands from the gas, with no full bond from its Si to the slab. A form with one may be much lower, and may be the one in which it lands on another face.", "In RPBE the reactant lies above the free molecule at this structure, so that method's rates here mean little."], "run_times": ["a search for a fragment's poses with the learned potential PET-MAD (89 atoms): 475 s on 16 vCPUs (AMD EPYC).", "a search for a step's saddles with the learned potential PET-MAD (89 atoms): 1,849 s on 16 vCPUs (AMD EPYC).", "rev-vdW-DF2 search for a saddle and its ends in our DFT code, with the learned potential PET-MAD choosing the steps, 2 runs (89 atoms): 533 to 2,013 s each on 16 vCPUs (AMD EPYC).", "rev-vdW-DF2 relaxation of a slab in our DFT code (84 atoms): 23 s on 16 vCPUs (AMD EPYC).", "rev-vdW-DF2 single point on a slab in our DFT code, with a search for lower electronic states, 3 runs (84 to 89 atoms): 18 to 342 s each on 16 vCPUs (AMD EPYC).", "r²SCAN+rVV10 single point on a slab in our DFT code, with a search for lower electronic states, 2 runs (84 to 89 atoms): 123 to 213 s each on 16 vCPUs (AMD EPYC).", "optB88-vdW single point on a slab in our DFT code, with a search for lower electronic states, 2 runs (84 to 89 atoms): 34 to 57 s each on 16 vCPUs (AMD EPYC).", "RPBE single point on a slab in our DFT code, with a search for lower electronic states, 2 runs (84 to 89 atoms): 23 to 44 s each on 16 vCPUs (AMD EPYC).", "searches for saddles and their ends with a learned potential, and not DFT (89 atoms): 22 s on one shared H100.", "rev-vdW-DF2 force constants of an adsorbate by finite differences in our DFT code (89 atoms): 529 s on 16 vCPUs (AMD EPYC)."]}